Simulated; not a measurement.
{"formula": "Rb3PdO2", "space_group": "Pnnm", "property": "magnetic ground state among collinear orders", "method": {"name": "r²SCAN+rVV10", "program": "dft", "known_error": "On insulators without a U in our tests, it told rightly whether a magnet has a net moment or is an antiferromagnet in 124 of 135, missed measured ordered moments by 0.4 μB on average, and gave an order to 9 of 22 that really have none. Its competing phases and elements may have used any of our builds. Put on one zero, their energies agreed within 0.13 meV per atom in nine of ten, but about one magnetic run in fifty ended in another state."}, "notes": ["The moments are spins alone, and a site's is that within a sphere whose radius is about 0.4 of its atom's shortest bond.", "Without a U, the gap in r²SCAN+rVV10 of a compound with moments on an open d shell can be several times too narrow."], "caution": "Some of these results are doubtful; see the notes after them.", "structure": {"cell": {"a": 6.022, "b": 10.85, "c": 4.49}, "sites": [["Rb", "2a", 0, 0, 0], ["Rb", "4g", 0.391, 0.2362, 0], ["Pd", "2c", 0, 0.5, 0], ["O", "4g", 0.2509, 0.6126, 0]], "relaxed_in": "r²SCAN+rVV10", "starting_structure": "a calculated one from the Alexandria database"}, "values": {"magnetic_order": "antiferromagnetic", "kind_of_order_is_decided_in_this_method": true, "net_moment_μB_per_formula_unit": 0.0, "site_moments_μB": {"Pd": [0.46, -0.46], "O": [0.22, -0.22]}, "list_of_orders": [{"order": "the ground state's order (spins opposed in all of the Pd–Pd pairs at 4.49 Å, all at 6.02 Å and half at 6.60 Å)", "energy_meV_per_magnetic_atom": -1.6}, {"order": "spins opposed in all of the Pd–Pd pairs at 4.49 Å, none at 6.02 Å and half at 6.60 Å", "energy_meV_per_magnetic_atom": -1.2}, {"order": "spins opposed in none of the Pd–Pd pairs at 4.49 Å, none at 6.02 Å and half at 6.60 Å", "energy_meV_per_magnetic_atom": 0.0}, {"order": "parallel spins", "energy_meV_per_magnetic_atom": 0}]}, "ground_state": {"method": "r²SCAN+rVV10", "program": "dft", "energy_above_hull_meV_per_atom": 55}, "notes_on_the_results": {"notes": ["By their coarse meshes of k-points, the list's energies can be several meV off.", "Spins are opposed in all of the Pd–Pd pairs at 4.49 Å and in all at 6.02 Å. The spins form alternating (101) layers, 3.6 Å apart.", "This is the lowest state found from seven collinear starts. The list's distances and energies, per Pd, are from rougher runs with fewer k-points, on the structure relaxed from parallel spins. With the full k-points, and relaxed only where that promised a gain, this state lies 1.6 meV per Pd below parallel spins. Relaxing this order promised next to no gain, so its structure is the one to which the parallel start relaxed. The list leaves out further states, from 0.0 up."]}}